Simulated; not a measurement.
{"property": "adsorption energy", "adsorbate": "WCl6", "adsorbate_name": "tungsten hexachloride", "adsorbate_formula": "Cl6W", "surface": "α-quartz SiO₂(0001) with 9.7 geminal silanols per nm²", "series": ["Adsorption of compounds of W on α-quartz SiO₂(0001) with 9.7 geminal silanols per nm², changing the ligands", "Adsorption of WCl6 on hydroxylated SiO₂, changing its form and face"], "definition": "The energy of the slab with one adsorbate, less those of the relaxed clean slab and the free adsorbate, so that a negative one means binding. It has no zero-point, thermal or spin–orbit term.", "method": "Plane-wave PAW DFT, with a dipole correction and Gaussian smearing of 0.01 eV, extrapolated to none. r²SCAN+rVV10 relaxed the slabs at a cutoff of 570 eV with the Γ point. rev-vdW-DF2, RPBE-D3, HSE06-D3 and ωB97M-V are self-consistent single points on those structures, at 510 eV (570 for ωB97M-V). D3 is the dftd3 library's, with zero damping for RPBE and Becke–Johnson damping for HSE06. The free adsorbate is in a box, at Γ. The DFT code's cutoffs are the middle of a smooth edge, and its single points have its search for lower electronic states. The slab's runs have no spin, and that with the adsorbate was tested for a magnetic state.", "slab": "The slab was cut from the bulk crystal, with five planes of Si. Its lowest layers are held at the bulk's places, and their cut bonds are capped with OH. Its top was annealed with the learned potential PET-MAD-S 1.6, and r²SCAN+rVV10 then chose among several forms. Its cell has 35 Si, 84 O and 28 H, and one adsorbate on one side, which is 0.70 per nm².", "search": "The learned potential PET-MAD with D3 and another learned potential proposed poses from 240 starts and 48 further moves. DFT took a few steps in 10 trials, and went on to relax 4. The search was for the whole molecule, and didn't look for its reactions, whose products may lie much lower. Starts were put in contact, so a barrier may lie between the gas and a structure here.", "known_errors": "Against 14 measured energies of small molecules on hydroxylated silica, r²SCAN+rVV10 failed our check. It missed them by 0.51 eV on average (95% of their mean), mostly binding too strongly, and changes between like cases by 0.30 eV (326%). The other methods' errors in the energies were 83% in rev-vdW-DF2, 78% in RPBE-D3, 101% in HSE06-D3 and 93% in ωB97M-V. All but one of those cases set a powder against the best site of a small patch of glass, which has deep hollows and strained Si. They leave out additions across a Si–O bond, by a rule made after the first results. On quartz, the one crystal, r²SCAN+rVV10's error was 5%. None of those adsorbates had Cl or W. In 76 adsorptions of molecules on silicon and, less often, its oxide and nitride, mostly weak ones, the mean differences from our values corrected to CCSD(T) were 8% (0.05 eV) for r²SCAN+rVV10, 10% for rev-vdW-DF2, 12% for ωB97M-V, 15% for RPBE-D3 and 17% for HSE06-D3. In 70 random cases, two searches that were at least as thorough as this one differed by over 0.05 eV in five (by up to 1.2 eV, or about 50%), and in a sixth only one of them found a minimum with the molecule whole. So a lower structure is missed in a few per cent or more. In 25 cases, 1.3 to 2 times the area moved the energy by 0.02 eV on average (1%), and 0.19 at most. In 27 cases on nine crystalline faces, a slab half as thick again moved it by 0.01 eV on average (1%) and 0.08 at most, but on rutile TiO₂(110) the thickness moved it by up to 0.3 eV (12%).", "adsorption_energy_eV": {"r²SCAN+rVV10": -0.44, "rev-vdW-DF2": -0.35, "RPBE-D3": -0.4, "HSE06-D3": -0.5, "ωB97M-V": -0.46}, "agreement": "The 5 functionals agree on the sign. They span 0.15 eV, or 34% of r²SCAN+rVV10's value.", "in_r²SCAN+rVV10": {"geometry": {"about": "A bond here is a distance within 0.4 Å of the sum of two covalent radii, or 0.3 Å with H.", "binding": "No atom of it is within bonding distance of the surface, and it has no ordinary hydrogen bond.", "pair_that_comes_nearest_to_a_bond_ang": {"adsorbate Cl to surface H": 2.91}, "height_of_its_lowest_Cl_over_the_outermost_O_ang": 2.38, "its_most_changed_bonds_free_and_adsorbed_ang": {"W–Cl": [[2.291, 2.296], [2.291, 2.294], [2.291, 2.294], [2.291, 2.289]]}, "largest_move_in_the_slab_but_for_H_ang": {"O": 0.1}, "shortest_distance_to_its_periodic_images_ang": 9.38}, "parts_of_the_energy_eV": {"straining_the_slab": 0.01, "straining_the_adsorbate": 0.0, "joining_the_two_in_those_shapes": -0.45}, "rVV10's_term_within_the_whole_eV": -0.33, "bader_charges_e": {"net_on_the_adsorbate's_atoms": 0.0}, "dipole_of_the_free_adsorbate_debye": 0.0, "shift_of_the_vacuum_level_on_adsorption_eV": -0.06, "structure": {"about": "In Å, from the slab's nearest atom, with z along the outward normal.", "cell_ang": [[12.878, 0.0, 0.0], [-6.439, 11.153, 0.0], [0.0, 0.0, 30.0]], "adsorbate": ["W 0.73 0.86 3.81", "Cl 1.24 2.64 2.46", "Cl 0.21 -0.92 5.16", "Cl 2.64 1.21 5.01", "Cl 1.87 -0.55 2.40", "Cl -0.42 2.26 5.21", "Cl -1.19 0.49 2.61"], "nearest_atoms_of_the_slab": ["H 0.00 0.00 0.00", "H 2.40 1.26 0.14", "O 0.42 0.85 -0.23", "O 3.36 1.46 0.13", "O -0.34 -1.77 0.15", "O -1.25 3.00 0.16", "H 3.69 3.20 0.05", "H -1.29 -1.96 0.14", "H -2.20 2.80 0.16", "Si -0.33 2.13 -0.88", "H 4.59 -1.58 0.06", "O 0.92 3.05 -1.34", "H -0.92 4.79 0.06"]}}, "orbital_levels_from_the_vacuum_eV": {"about": "A thin slab's edges differ from a thick crystal's, and may be those of either face. An empty level within 1.2 eV of the vacuum is left out.", "r²SCAN+rVV10": {"clean_slab_over_the_whole_zone": {"highest_filled": -8.37, "lowest_empty": -1.91}, "free_adsorbate": {"highest_filled": -8.13, "lowest_empty": -5.73}, "with_the_adsorbate_on_the_mesh": {"highest_filled": -8.16, "lowest_empty": -5.76, "shares_of_those_on_the_adsorbate": [0.95, 0.99]}}, "HSE06": {"clean_slab_over_the_whole_zone": {"highest_filled": -9.29, "lowest_empty": -1.64}, "free_adsorbate": {"highest_filled": -8.75, "lowest_empty": -5.55}, "with_the_adsorbate_on_the_mesh": {"highest_filled": -8.77, "lowest_empty": -5.57, "shares_of_those_on_the_adsorbate": [0.99, 0.99]}}}, "runs_below": "They are those on the slab with its adsorbate, and any that ran out of memory. The references' had like inputs, and are left out with their warnings. The first steps were stopped after six on purpose, which the DFT code can call a failure.", "run_times": ["relaxations with a learned potential, and not DFT (154 atoms): 67 s on one shared H100.", "search for poses with the learned potential PET-MAD-S 1.6.0 and D3 (154 atoms): 1,845 s on 16 vCPUs (AMD EPYC).", "r²SCAN+rVV10 first steps from several poses in the DFT code, 3 runs (154 atoms): 152 to 295 s each on 8 vCPUs (AMD EPYC).", "r²SCAN+rVV10 relaxation, 3 runs (154 atoms): 30 to 72 s each on 8 vCPUs (AMD EPYC, Intel Xeon).", "r²SCAN+rVV10 single point, 2 runs (154 atoms): 196 to 689 s each on 8 vCPUs (AMD EPYC, Intel Xeon).", "rev-vdW-DF2 and RPBE single points (154 atoms): 79 s on 8 vCPUs (Intel Xeon).", "HSE06 single point (154 atoms): 275 s on 8 vCPUs (AMD EPYC).", "run in the DFT code that needed more memory: 423 s on 8 vCPUs (AMD EPYC).", "ωB97M-V single point (154 atoms): 418 s on 16 vCPUs (AMD EPYC)."]}